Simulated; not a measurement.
{"formula": "Tm5Ni2In4", "space_group": "Pbam", "property": "Bader charges", "method": {"name": "r²SCAN, with Bader's analysis of the density", "program": "our DFT code", "known_error": "In our tests on ten compounds of lanthanides with 4f in the core, our DFT code's charge on the lanthanide was 0.03 to 0.08 e higher than VASP's, and no other element's differed by more."}, "notes": ["Sites are numbered by element in the order of the structure's list, and are given only where an element's atoms differ by 0.05 e or more.", "A Bader charge is not an oxidation state: in a salt it's usually smaller, and in an alloy it also counts how the atoms share the space.", "Our own script averages the atoms' charges, and gives any maximum of the density on a bond between two like atoms of a non-metal or metalloid to those atoms.", "Electrons between the atoms, as in an electride, count as an atom's unless the density has a maximum there.", "The remaining notes are on the crystal's structure and ground state.", "Tm is calculated as trivalent, with its 4f electrons held in the core, so their moment and levels are left out. Its PAW file is pslibrary's, regenerated with an added f projector that was set by agreement with VASP."], "values": {"mean_charges_e": {"Tm": 1.38, "Ni": -1.37, "In": -1.04}, "charges_of_unlike_sites_e": {"Tm1": 1.29, "Tm2": 1.34, "Tm3": 1.48, "In1": -0.94, "In2": -1.14}, "mean_basin_volumes_Å3": {"Tm": 17.2, "Ni": 20.5, "In": 29.3}}, "structure": {"cell": {"a": 7.836, "b": 17.643, "c": 3.531}, "sites": [["Tm", "2a", 0, 0, 0], ["Tm", "4g", 0.1165, 0.4121, 0], ["Tm", "4g", 0.247, 0.2215, 0], ["Ni", "4h", 0.0277, 0.3044, 0.5], ["In", "4h", 0.0729, 0.8478, 0.5], ["In", "4h", 0.2061, 0.5693, 0.5]], "relaxed_in": "r²SCAN", "starting_structure": "a calculated one from the Materials Project"}, "ground_state": {"method": "r²SCAN", "program": "our DFT code", "energy_above_hull_meV_per_atom": 0, "magnetic_order_without_4f_moments": "none"}, "run_times": {"this_property": ["Our DFT code, r²SCAN single point with Bader charges (22 atoms, 200 k-points): 39 s on 16 vCPUs (AMD EPYC)."]}}